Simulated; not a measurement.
{"formula": "MoAl5", "space_group": "P6_322", "property": "core-level shift in X-ray photoemission", "of": {"line": "Mo 3d", "reference": "molybdenum, in space group 229"}, "method": {"name": "r²SCAN without spin–orbit coupling, with a core electron lifted to the Fermi level on one atom in a supercell of 36 atoms, and the valence electrons relaxed (ΔSCF). Our own script subtracts the reference crystal's result", "program": "VASP 6.6.1", "known_error": "In our tests on 43 lines of metals it missed the measured shifts by 0.3 eV on average, and Pd's and Pt's in intermetallics were about 0.6 too high."}, "notes": ["A positive shift is a higher binding energy than the reference's. The initial-state part is from the level's depth in the ground state, and the screening part is positive where the hole is screened less well than in the reference. Satellites, vibrations and surfaces are left out.", "The level's depth is from the crystal's own cell, and the screening part from two runs of the supercell with the same settings, with the hole and without. There the hole's atom is a species of its own, and the others may have softer PAW files.", "The reference was calculated at its measured structure."], "values": {"binding_energy_from_the_fermi_level_eV": 227.13, "binding_energy_shift_eV": -0.77, "initial_state_part_eV": -0.66, "screening_part_eV": -0.11, "counted_from": "the Fermi level", "reference_counted_from": "the Fermi level"}, "structure": {"cell": {"a": 4.872, "c": 8.835}, "sites": [["Mo", "2c", "1/3", "2/3", 0.25], ["Al", "2b", 0, 0, 0.25], ["Al", "2d", "1/3", "2/3", 0.75], ["Al", "6g", 0.6626, 0, 0]], "relaxed_in": "r²SCAN", "starting_structure": "a measured one from the Crystallography Open Database"}, "ground_state": {"method": "r²SCAN", "program": "our DFT code", "energy_above_hull_meV_per_atom": 0, "magnetic_order": "none"}, "run_times": {"this_property": ["VASP, r²SCAN ground state with its core levels, 2 runs: 26 s (1 atom, 24×24×24 k-mesh) and 92 s (12 atoms, 600 k-points) on 16 vCPUs (AMD EPYC).", "VASP, r²SCAN ΔSCF core-level binding energy from a ground state and a core-hole run, 2 runs (4×4×4 k-mesh): 4.3 min (27 atoms) and 6.7 min (36 atoms) on 16 vCPUs (AMD EPYC).", "Together these used 3.5 vCPU-hours.", "Its runs, timed or not, include those on its reference."]}}